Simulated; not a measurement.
{"formula": "CaZrSi2O7", "space_group": "C2", "property": "doping limits", "method": {"name": "r²SCAN supercells of the charged native defects, at one k-point, corrected for their size, and set against HSE06's band edges", "program": "VASP 6.6.1, with our DFT code for the band edges and the permittivity, and pydefect 0.10.1 for the correction", "known_error": "Where two crystals' limits differed by 0.75 eV or more, the one with the lower value had reached the higher measured carrier density in 26 of 26 p-type pairs, mostly against three oxides, and 36 of 47 n-type ones, and in wide gaps the limits can be too hopeful by 0.7 eV or more."}, "notes": ["The limits are from vacancies of Ca, Zr, Si and O; the vacancy of a whole Si₂O₇ ion; interstitial Ca, Zr, Si and O; the antisites O on Ca, O on Zr, O on Si, Ca on O, Zr on O, Zr on Ca, Si on O, Si on Ca and Ca on Zr. Of the sites of O, only three were calculated. Net charges are in brackets, with any spin. With its electrons paired, each is taken at its usual charges, or, if it has none, at growing charges of both signs, up to one that is too great for it, and beyond 4 only as far as its ions' full charges lead. Unpaired electrons are tried where one of those states has a level for them. A listed state needn't be the defect's stable one anywhere in the gap, and at a high charge may include carriers that the host traps beside it. No molecular ion was calculated as an interstitial. The supercell has 88 atoms, and its images lie 10.5 Å apart. There, at one mean-value k-point, away from Γ, VASP relaxed 149 defect structures with PBEsol, and then, with r²SCAN, each defect's best at each charge that it held. A relaxation stops, often at its first step in the second functional, once it is predicted to gain under 4 meV more in the first or 8 meV in the second, and that gain is counted. One that runs out of steps may have up to 50 meV left. The size correction (after Kumagai and Oba) uses a static permittivity of 8.8 to 15.3 by axis.", "A limit is the Fermi level at which the first of these native defects costs nothing, and says nothing of whether a dopant dissolves or is shallow.", "The remaining notes are on the crystal's structure and ground state.", "The gap in r²SCAN is typically 20 to 30% too narrow, by our tests."], "caution": "Some of these results are doubtful; see the notes after them.", "values": {"host_band_gap_eV": 6.59, "p_type_limit_above_valence_band_eV": 1.79, "n_type_limit_below_conduction_band_eV": 1.03, "growth_for_these_limits": "the best for each doping"}, "structure": {"cell": {"a": 6.855, "b": 8.675, "c": 4.69, "beta": 101.52}, "sites": [["Ca", "2a", 0, 0, 0], ["Zr", "2a", 0, 0.6084, 0], ["Si", "4c", 0.2132, 0.2858, 0.4186], ["O", "2b", 0, 0.2338, 0.5], ["O", "4c", 0.1247, 0.7929, 0.2802], ["O", "4c", 0.1909, 0.4469, 0.2366], ["O", "4c", 0.235, 0.6464, 0.7872]], "relaxed_in": "r²SCAN", "starting_structure": "a measured one from the Crystallography Open Database"}, "ground_state": {"method": "r²SCAN", "program": "our DFT code", "energy_above_hull_meV_per_atom": 9, "magnetic_order": "none"}, "notes_on_the_results": {"notes": ["Aligned by the mean electrostatic potential, HSE06's valence-band top lies 0.82 eV below r²SCAN's, and its conduction-band bottom 0.42 eV above r²SCAN's, whose gap is 5.36 eV with the supercell's settings. HSE06 can make a gap this wide too narrow, and both limits too hopeful. In our tests the limits were up to 0.7 eV too hopeful in main-group oxides and nitrides, and the gaps fell shortest in salts, while those of titanates and a tantalate were about right. The chemical potentials are bounded by the crystal's competing phases, calculated in our DFT code with r²SCAN at 0 K, and by O₂ at 1000 K and 1 bar, with free energies from CODATA and the NIST-JANAF tables. Any lower form of its own formula is ignored. These energies put the crystal 9 meV per atom above its competing phases of other formulas, which is within the functional's error, so it is taken as level with them, which narrows the chemical potentials' range or fixes them.", "p-type limit: 1.79 eV, counted from the valence-band top into the gap. With the Fermi level there, Zr on Ca (2+) costs nothing. This is with chemical potentials, counted from the elements at 0 K, of −6.22 eV for Ca, −9.27 eV for Zr, −6.86 eV for Si and −1.10 eV for O, in equilibrium with O₂ gas at 1000 K and 1 bar, solid CaSiO₃ from the Materials Project, solid ZrSiO₄ from the Materials Project and solid SiO₂ from the Materials Project.", "In that growth, with the Fermi level at the valence-band top, the formation energies, in the order in which the donors would pin it, are −3.58 eV for Zr on Ca (2+), −3.08 eV for the O vacancy (2+), −2.64 eV for interstitial Ca (2+), −4.33 eV for Ca on O (4+), −4.10 eV for interstitial Zr (4+), −4.96 eV for the Si₂O₇ vacancy (6+), −2.87 eV for interstitial Si (4+), −4.52 eV for the Si₂O₇ vacancy (7+, spin 1/2), −3.62 eV for Zr on O (6+), −1.19 eV for Si on Ca (2+), −2.79 eV for Si on O (6+), −1.19 eV for interstitial Zr (3+, spin 1/2), −1.28 eV for Zr on O (5+, spin 1/2), −1.07 eV for the Si₂O₇ vacancy (5+, spin 1/2), −1.00 eV for Si on O (5+, spin 1/2), −0.23 eV for Si on O (4+), 0.15 eV for Ca on O (3+, spin 1/2), 0.91 eV for Zr on O (4+), 0.87 eV for interstitial Si (3+, spin 1/2), 1.01 eV for Zr on Ca (+, spin 1/2), 3.79 eV for Si on O (3+, spin 1/2), 3.85 eV for Zr on O (3+, spin 1/2), 2.67 eV for Ca on O (2+), 2.92 eV for Si on Ca (+, spin 1/2), 6.54 eV for O on Si (2+, spin 1), 6.77 eV for Si on O (2+), 7.98 eV for Zr on O (2+, spin 1), 6.23 eV for O on Ca (+, spin 1/2), 7.09 eV for O on Si (+, spin 1/2), 7.64 eV for Ca on O (+, spin 1/2), 9.21 eV for O on Zr (+, spin 3/2), 10.91 eV for Si on O (+, spin 1/2) and 12.88 eV for Zr on O (+, spin 1/2). Where a defect costs more at a greater charge, by these energies it never takes that charge with the Fermi level in the gap. For a lower form of Si on O (6+) there is only a rough estimate from PBEsol, by which it would pin the Fermi level later. Zr on Ca (2+) has 6 O at 2.07 to 2.27 Å, where Ca had 6 O at 2.28 to 2.62 Å.", "n-type limit: 1.03 eV, counted from the conduction-band bottom into the gap. With the Fermi level there, Ca on Zr (2−) costs nothing. This is with chemical potentials, counted from the elements at 0 K, of −2.43 eV for Ca, −1.94 eV for Zr, −0.02 eV for Si and −4.64 eV for O, in equilibrium with solid CaSiO₃ from the Materials Project, solid ZrSiO₄ from the Materials Project, solid ZrO₂ from the Materials Project and solid ZrSi from the Materials Project.", "In that growth, with the Fermi level at the conduction-band bottom, the formation energies, in the order in which the acceptors would pin it, are −2.06 eV for Ca on Zr (2−), −1.83 eV for the Ca vacancy (2−), −1.58 eV for O on Ca (4−), −0.44 eV for interstitial O (2−), −0.78 eV for the Si vacancy (4−), 0.28 eV for O on Si (6−), 0.39 eV for the Zr vacancy (4−), 2.33 eV for Si on O (5−, spin 1/2), 1.87 eV for Si on O (4−), 1.41 eV for Si on O (3−, spin 1/2), 1.64 eV for O on Ca (3−, spin 1/2), 2.92 eV for O on Si (5−, spin 1/2), 1.57 eV for Si on O (2−), 2.70 eV for the Si vacancy (3−, spin 1/2), 4.27 eV for O on Si (4−), 3.94 eV for the Zr vacancy (3−, spin 1/2), 6.25 eV for Ca on O (4−, spin 1), 6.71 eV for Zr on O (4−), 6.01 eV for Ca on O (3−, spin 1/2), 6.59 eV for Zr on O (3−, spin 1/2), 4.68 eV for Ca on O (2−), 4.69 eV for O on Ca (2−), 7.34 eV for O on Si (3−, spin 1/2), 2.81 eV for Ca on Zr (−, spin 1/2), 2.82 eV for interstitial O (−, spin 1/2), 2.87 eV for Si on O (−, spin 1/2), 8.87 eV for O on Zr (3−, spin 1/2), 6.08 eV for Zr on O (2−), 4.23 eV for the Ca vacancy (−, spin 1/2), 4.95 eV for Ca on O (−, spin 1/2), 10.73 eV for O on Si (2−), 12.36 eV for O on Zr (2−), 6.28 eV for Zr on O (−, spin 1/2), 8.73 eV for O on Ca (−, spin 1/2), 14.80 eV for O on Si (−, spin 1/2) and 16.47 eV for O on Zr (−, spin 1/2). Where a defect costs more at a greater charge, by these energies it never takes that charge with the Fermi level in the gap. For O on Zr (4−), O on Zr (6−), a lower form of O on Si (6−) and a lower form of Ca on O (4−, spin 1) there is only a rough estimate from PBEsol, by which each would pin the Fermi level later. Ca on Zr (2−) has 6 O at 2.27 to 2.32 Å, where Zr had 6 O at 2.08 to 2.14 Å.", "O on Ca (2+), O on Zr (2+), O on Si (4+) and O on Si (3+) are left out, since each doesn't hold that charge here, and takes electrons from the valence band or from distant atoms. Whether a defect holds a charge was tested only in PBEsol or r²SCAN, so a state that is left out might be held with the Fermi level between r²SCAN's band edge and HSE06's. One of the runs for each of O on Ca (4−) and O on Zr (6−) gave no usable energy, so a cheaper form may have been missed. A hole or an electron in a wide orbital that is made of a band's own states is taken to move with that band's edge from r²SCAN to HSE06. The formation energies above include that change, which is 0.82 eV for O on Ca (+, spin 1/2), 0.82 eV for the Ca vacancy (−, spin 1/2) and 0.42 eV for Ca on O (4−, spin 1)."]}, "run_times": {"this_property": ["Our DFT code, r²SCAN single point (11 atoms, 75 k-points): 9 s on 4 vCPUs (AMD EPYC).", "Our DFT code, HSE06 single point with band energies (11 atoms, 36 k-points, bands at 3 k-points): 34 s on 16 vCPUs (AMD EPYC).", "Our DFT code, r²SCAN single point with band energies (11 atoms, 144 k-points, bands at 4 k-points): 11 s on 4 vCPUs (AMD EPYC).", "Our DFT code, r²SCAN DFPT Γ-point phonons, permittivity and Born charges with their ground state (11 atoms, 75 k-points, further k-points of its own for the field's response): 24 s on 16 vCPUs (AMD EPYC).", "pydefect, finite-size charge corrections, 220 runs: 2 to 3 s each on 4 vCPUs, summing to 8.1 min.", "Its runs, timed or not, include those on the perfect crystal, and any on an element, but not those behind its hull of competing phases."]}}